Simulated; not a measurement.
{"formula": "Y3CuGeSe7", "space_group": "P6_3", "property": "point defect", "of": {"defect": "Cu vacancy"}, "method": {"name": "HSE06 supercell at one k-point, with the atoms held where r²SCAN left them after a search in PBEsol, and corrected for its size", "program": "VASP 6.6.1, with our DFT code for the band gap and the permittivities, and pydefect 0.10.1 for the correction", "known_error": "This sort of defect wasn't checked systematically, but donors' levels deeper than 0.1 eV were 0.3 eV from measured ones on average, and anion vacancies' 0.5 eV; it binds localised holes less deeply than our study in r²SCAN, by up to 2 eV in the widest gaps."}, "notes": ["Charges from +1 to −1 were calculated, in a supercell of 48 atoms whose images lie 10.3 Å apart. There, at one mean-value k-point, away from Γ, VASP relaxed nine defect structures with PBEsol, and then, with r²SCAN, the best at each charge that the defect held. A relaxation stops, often at its first step in the second functional, once it is predicted to gain under 4 meV more in the first or 8 meV in the second, and that gain is counted. One that runs out of steps may have up to 50 meV left. The size correction (after Kumagai and Oba) uses a static permittivity of 16.2 to 16.9 by axis.", "The remaining notes are on the crystal's structure and ground state.", "r²SCAN puts Cu's and Ag's filled d levels too high, so such a compound's gap is typically 0.6 to 1.1 eV too narrow, and can close."], "values": {"host_band_gap_eV": 2.06, "stable_charges": [1, -1], "further_charges_may_be_stable": true, "transition_levels": [{"charges": "+1/-1", "above_valence_band_eV": 0.25, "below_conduction_band_eV": 1.81}]}, "structure": {"cell": {"a": 10.267, "c": 6.18}, "sites": [["Y", "6c", 0.1406, 0.3573, 0], ["Cu", "2a", 0, 0, 0.4282], ["Ge", "2b", "1/3", "2/3", 0.5832], ["Se", "2b", "1/3", "2/3", 0.2038], ["Se", "6c", 0.0938, 0.5724, 0.7456], ["Se", "6c", 0.1064, 0.2615, 0.4491]], "relaxed_in": "r²SCAN", "starting_structure": "a calculated one from the Materials Project"}, "ground_state": {"method": "r²SCAN", "program": "our DFT code", "energy_above_hull_meV_per_atom": 9, "magnetic_order": "none"}, "notes_on_the_results": {"notes": ["VASP then ran HSE06 on four of the defect's structures and on the perfect cell, with the atoms held. Those are the states that were stable in r²SCAN or might become so, and the hybrid hasn't tested any other charge. The valence-band top is the perfect cell's highest level, moved by r²SCAN's step from its k-point to the true top, and the gap of 2.1 eV is HSE06's by our DFT code.", "As the Fermi level rises through the gap, the defect's charge goes from +1 to −1. (+1/−1) lies 0.25 eV above the valence-band top and 1.81 eV below the conduction-band bottom. It takes more than one electron at once, but there the charge 0 lies 0.03 eV higher, so near that a negative U isn't shown.", "Counting from the valence-band top, the study from r²SCAN's energies, in the same gap, has (+1/0) at 0.09 eV; (0/−1) at 0.24 eV. That study's energy at a charge of 0 isn't plain r²SCAN's, whose self-interaction tends to spread a carrier. The trapped hole's energy is taken from its orbital, as calculated in the same structure without that carrier.", "At a charge of −1, its 3 nearest Se (at first 2.34 Å away) move about 0.05 Å inwards. At a charge of +1, its 3 nearest Se (at first 2.34 Å away) move by up to 0.2 Å outwards and 0.8 Å inwards, and two Se have formed a bond of 2.43 Å."]}, "run_times": {"this_property": ["Our DFT code, r²SCAN single point (24 atoms, 36 k-points): 33 s on 4 vCPUs (AMD EPYC).", "Our DFT code, HSE06 single point with band energies (24 atoms, 45 k-points, bands at 2 k-points): 3.8 min on 32 vCPUs (AMD EPYC).", "Our DFT code, r²SCAN single point with band energies (24 atoms, 45 k-points, bands at 4 k-points): 33 s on 4 vCPUs (AMD EPYC).", "Our DFT code, r²SCAN DFPT Γ-point phonons, permittivity and Born charges with their ground state (24 atoms, 45 k-points, further k-points of its own for the field's response): 3.3 min on 16 vCPUs (AMD EPYC).", "pydefect, finite-size charge corrections, 17 runs: 2 s each on 4 vCPUs, summing to 34 s.", "Its runs, timed or not, include those on the perfect crystal, and the semilocal search for the defect's structures."]}}